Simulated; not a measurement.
{"formula": "Fe3Pt3Cu2", "space_group": "Immm", "property": "Bader charges", "method": {"name": "r²SCAN, with Bader's analysis of the density", "program": "our DFT code", "known_error": "In our tests on over 100 crystals, our DFT code's and VASP's mean charges of an element differed by 0.01 e in the median, and by about 0.3 e at most, in perchlorates, where our DFT code's match a calculation with all the electrons."}, "notes": ["Sites are numbered by element in the order of the structure's list, and are given only where an element's atoms differ by 0.05 e or more.", "A Bader charge is not an oxidation state: in a salt it's usually smaller, and in an alloy it also counts how the atoms share the space.", "Our own script averages the atoms' charges, and gives any maximum of the density on a bond between two like atoms of a non-metal or metalloid to those atoms.", "Electrons between the atoms, as in an electride, count as an atom's unless the density has a maximum there.", "The values leave out spin–orbit coupling.", "The remaining notes are on the crystal's structure and ground state.", "r²SCAN puts the magnetic metals Cr, Fe and Co too low in energy beside many of their compounds, so one that has been made can seem unstable, most of all where that element is among its competing phases.", "r²SCAN can give a metal moments that are too large, or that the real one lacks, and can choose the wrong order."], "structure": {"cell": {"a": 3.708, "b": 3.793, "c": 15.189}, "sites": [["Fe", "2a", 0, 0, 0], ["Fe", "4j", 0.5, 0, 0.3713], ["Pt", "2c", 0.5, 0.5, 0], ["Pt", "4j", 0.5, 0, 0.1288], ["Cu", "4i", 0, 0, 0.2506]], "relaxed_in": "r²SCAN", "starting_structure": "a calculated one from the Alexandria database"}, "values": {"mean_charges_e": {"Fe": 0.75, "Pt": -0.81, "Cu": 0.1}, "charges_of_unlike_sites_e": {"Pt1": -0.75, "Pt2": -0.85}, "mean_basin_volumes_Å3": {"Fe": 10.2, "Pt": 17.9, "Cu": 11.3}}, "ground_state": {"method": "r²SCAN", "program": "our DFT code", "energy_above_hull_meV_per_atom": 51, "magnetic_order": "ferromagnetic"}, "run_times": {"this_property": ["Our DFT code, r²SCAN single point with Bader charges (8 atoms, 1,176 k-points, spin-polarised): 52 s on 16 vCPUs (AMD EPYC)."]}}